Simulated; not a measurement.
{"formula": "Y6CoRh2", "space_group": "P2_1/c", "property": "plasma frequency and Fermi velocity", "method": {"name": "r²SCAN", "program": "The DFT code and BoltzTraP2 26.3.1", "known_error": "In our tests on 28 metals, its plasma frequencies missed the measured ones by 13% in the median and were mostly too high, most of all in the magnets Fe and FeSn, at 1.7 and 2.6 times the measured."}, "notes": ["BoltzTraP2 interpolated the bands from 2537 irreducible k-points. The sums over the Fermi surface are at 300 K, without spin–orbit coupling. The plasma frequency is Drude's, unscreened. All electrons are taken to have one mean free path λ, which isn't calculated. Correlations that make electrons heavier are left out.", "The remaining notes are on the crystal's structure and ground state.", "r²SCAN puts the magnetic metals Cr, Fe and Co too low in energy beside many of their compounds, so one that has been made can seem unstable, most of all where that element is among its competing phases."], "values": {"plasma_frequency_eV": 1.79, "rms_fermi_velocity_1e5_m_per_s": 2.01, "resistivity_times_mean_free_path_1e-16_ohm_m2": 34.4, "lowest_plasma_frequency_eV": 1.63, "highest_plasma_frequency_eV": 1.98, "resistivity_times_mean_free_path_along_best_axis_1e-16_ohm_m2": 29.4, "resistivity_times_mean_free_path_along_worst_axis_1e-16_ohm_m2": 39.5}, "structure": {"cell": {"a": 6.524, "b": 7.279, "c": 11.453, "beta": 122.83}, "sites": [["Y", "4e", 0.105, 0.1792, 0.4344], ["Y", "4e", 0.2612, 0.6689, 0.4277], ["Y", "4e", 0.4016, 0.0447, 0.2519], ["Co", "2a", 0, 0, 0], ["Rh", "4e", 0.1862, 0.1176, 0.7288]], "relaxed_in": "r²SCAN", "starting_structure": "a calculated one from the Alexandria database"}, "ground_state": {"method": "r²SCAN", "program": "dft", "energy_above_hull_meV_per_atom": 63, "magnetic_order": "none"}, "notes_on_the_results": {"notes": ["The plasma frequency is 1.98 eV at 8° from the normal to the bc plane, 1.75 along b and 1.63 at 8° from c, with a root mean square of 1.79. On their own k-mesh, these sums have 0.77 states per eV and atom at the Fermi level.", "The resistivity times λ is 29.4 × 10⁻¹⁶ Ω m² normal to the bc plane, 35.8 along b and 39.5 along c, with a harmonic mean of 34.4."]}, "run_times": {"this_property": ["r²SCAN single point with band energies, 13 runs (18 atoms, 96 k-points): from 25 s (bands at 55 k-points) to 96 s (bands at 355 k-points) on 16 vCPUs, summing to 11 min.", "BoltzTraP2, band interpolation and Boltzmann transport, 5 runs (18 atoms, 11 bands): from 3 s (55 irreducible k-points) to 36 s (2,537 irreducible k-points) on 4 vCPUs (AMD EPYC), summing to 52 s.", "Together these used 3.1 vCPU-hours."]}}